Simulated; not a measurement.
{"formula": "La2Ru2Si2C", "space_group": "C2/m", "property": "plasma frequency and Fermi velocity", "method": {"name": "r²SCAN", "program": "The DFT code and BoltzTraP2 26.3.1", "known_error": "In our tests on 28 metals, its plasma frequencies missed the measured ones by 13% in the median and were mostly too high, most of all in the magnets Fe and FeSn, at 1.7 and 2.6 times the measured."}, "notes": ["BoltzTraP2 interpolated the bands from 457 irreducible k-points. The sums over the Fermi surface are at 300 K, without spin–orbit coupling. The plasma frequency is Drude's, unscreened. All electrons are taken to have one mean free path λ, which isn't calculated. Correlations that make electrons heavier are left out."], "structure": {"cell": {"a": 11.339, "b": 4.126, "c": 7.194, "beta": 126.85}, "sites": [["La", "4i", 0.4414, 0, 0.6942], ["Ru", "4i", 0.1936, 0, 0.0844], ["Si", "4i", 0.1839, 0, 0.7424], ["C", "2a", 0, 0, 0]], "relaxed_in": "r²SCAN", "starting_structure": "a calculated one, made by putting other elements into a structure from the Materials Project or the Crystallography Open Database and relaxing it with the learned potential PET-OMat"}, "values": {"plasma_frequency_eV": 2.58, "rms_fermi_velocity_1e5_m_per_s": 3.6, "resistivity_times_mean_free_path_1e-16_ohm_m2": 28.2, "lowest_plasma_frequency_eV": 1.96, "highest_plasma_frequency_eV": 2.92, "resistivity_times_mean_free_path_along_best_axis_1e-16_ohm_m2": 22.7, "resistivity_times_mean_free_path_along_worst_axis_1e-16_ohm_m2": 43.9}, "ground_state": {"method": "r²SCAN", "program": "dft", "energy_above_hull_meV_per_atom": 0, "magnetic_order": "none"}, "notes_on_the_results": {"notes": ["The plasma frequency is 2.92 eV along b, 2.77 at 6° from the normal to the bc plane and 1.96 at 6° from c, with a root mean square of 2.58. On their own k-mesh, these sums have 0.38 states per eV and atom at the Fermi level.", "The resistivity times λ is 22.7 × 10⁻¹⁶ Ω m² along b, 25.1 at 6° from the normal to the bc plane and 43.9 at 6° from c, with a harmonic mean of 28.2."]}, "run_times": {"this_property": ["r²SCAN single point with band energies, 3 runs (7 atoms, 360 k-points): from 9 s (bands at 164 k-points) to 18 s (bands at 320 k-points) on 16 vCPUs (AMD EPYC), summing to 42 s.", "BoltzTraP2, band interpolation and Boltzmann transport, 2 runs (7 atoms, 4 bands): 4 s (164 irreducible k-points) and 4 s (457 irreducible k-points) on 4 vCPUs (AMD EPYC).", "Together these used 12 vCPU-minutes."]}}